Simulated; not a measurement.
{"formula": "Au2(Se2O5)(SeO3)2", "space_group": "C2/c", "property": "band gap", "method": {"name": "HSE06, without phonons or spin–orbit coupling, but for the values that name the coupling", "program": "dft", "known_error": "In our tests on 150 semiconductors to which it gave 1 to 4 eV, HSE06 missed the measured gap by 0.3 eV on average, and was up to about 1 eV too narrow in ionic ones."}, "notes": ["HSE06's band edges were sought on its k-mesh, at points where the ground state's bands lie at or near their edges, and where its own levels pointed to a narrower gap. So a place that symmetry doesn't fix is usually taken from those bands, and is only rough.", "The change that spin–orbit coupling makes to the gap is from HSE06 made self-consistent with it.", "In our tests on 16 gaps under 4 eV, HSE06 with the coupling was 0.2 eV narrower than measured on average, and it can be 1 eV narrower in an ionic crystal.", "Coordinates of k are in the reciprocal axes of the conventional cell."], "values": {"band_gap_eV": 2.99, "gap_type": "indirect", "valence_top_at": "zone-boundary point k = (0.5, 0.5, 0)", "conduction_bottom_at": "Γ", "least_direct_gap_eV": 3.26, "least_direct_gap_at": "near k = (1, 0.37, 0)", "band_gap_with_spin_orbit_eV": 3.07, "least_direct_gap_with_spin_orbit_eV": 3.34}, "structure": {"cell": {"a": 20.503, "b": 4.189, "c": 13.412, "beta": 115.25}, "sites": [["Au", "4a", 0, 0, 0], ["Au", "4c", 0.25, 0.25, 0], ["Se", "8f", 0.0757, 0.2509, 0.2486], ["Se", "8f", 0.1675, 0.2377, 0.5877], ["O", "4e", 0, 0.0173, 0.25], ["O", "8f", 0.0342, 0.3575, 0.1096], ["O", "8f", 0.0966, 0.0102, 0.499], ["O", "8f", 0.1285, 0.0451, 0.7537], ["O", "8f", 0.1772, 0.4122, 0.4777], ["O", "8f", 0.2337, 0.0501, 0.1243]], "relaxed_in": "r²SCAN", "starting_structure": "a measured one from the Crystallography Open Database"}, "ground_state": {"method": "r²SCAN", "program": "dft", "energy_above_hull_meV_per_atom": 0, "band_gap_eV": 1.94, "band_gap_with_spin_orbit_eV": 1.99, "magnetic_order": "none"}, "run_times": {"this_property": ["HSE06 single point with band energies (34 atoms, 24 k-points, bands at 5 k-points): 68 s on 32 vCPUs (AMD EPYC).", "HSE06 single point with band energies (34 atoms, 12 k-points, bands at 3 k-points): 52 s on 16 vCPUs (AMD EPYC).", "HSE06+SOC single point with band energies (34 atoms, 12 k-points, bands at 3 k-points): 14 min on 8 vCPUs (AMD EPYC).", "Together these used 2.8 vCPU-hours."]}}